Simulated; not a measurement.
{"formula": "Y2Ga5Al", "space_group": "I4/mmm", "property": "orbital make-up of the electronic states", "method": {"name": "r²SCAN, with Löwdin's projections of the states", "program": "our DFT code", "known_error": "In our tests on 61 crystals, our DFT code and VASP agreed within 0.05 eV on a centre and 1 point on a share nine times in ten, but another choice of orbitals often changes a share by 10 to 60% of itself, and typically moves a centre by 0.1 eV, or by 0.3 for an early metal's d and 0.7 for a metal's p."}, "notes": ["Our DFT code projects the states on free atoms' orbitals, made orthogonal by Löwdin's method, and our own script averages over energy, so counts and shares are approximate.", "A shell's centre is the mean energy of the middle 80% of its filled states, over all its element's atoms, and its marks are the means around their 10% and 90% points. Its count includes its share of the bonds, so a formally empty shell has one too.", "Energies are from the Fermi level, and states are counted down to −17 eV. A shell may have gaps between its marks, so its centre is a mean and needn't be a level. Weight in a distant band can pull a mark far out, and the centre too.", "Densities of states are of both spins, and are converged to about 5%, except beside narrow peaks and in dips. Those at the Fermi level are averaged over about 0.1 eV, so beside a steep edge they take in its tail.", "The rest of the states lies in shells that aren't named, such as most elements' outer s, or in no orbital, as between the atoms. Most metals' empty p shells aren't projected on, so their neighbours' counts and shares take in part of that weight.", "The d shell of Y is wide enough to take in part of the neighbours' states, so its weight in the filled states and at the Fermi level can be too high."], "values": {"filled_shells": {"Y 4d": {"electrons_per_atom": 2.5, "centre_eV": -2.64, "lower_mark_eV": -6.6, "upper_mark_eV": -0.5}, "Ga 4s": {"electrons_per_atom": 1.1, "centre_eV": -6.16, "lower_mark_eV": -9.2, "upper_mark_eV": -2.3}, "Ga 4p": {"electrons_per_atom": 1.9, "centre_eV": -3.21, "lower_mark_eV": -7.7, "upper_mark_eV": -0.8}, "Al 3p": {"electrons_per_atom": 1.9, "centre_eV": -3.38, "lower_mark_eV": -8.0, "upper_mark_eV": -0.8}}, "states_at_the_fermi_level_per_eV_per_atom": 0.43, "mean_states_per_eV_per_atom_in_ranges_from_the_fermi_level": {"−1.5 to 0 eV": 0.39, "−0.3 to 0 eV": 0.41, "0 to 0.3 eV": 0.35, "0 to 1.5 eV": 0.37}, "shares_at_the_fermi_level_percent": {"Ga 4p": 40, "Y 4d": 29, "Ga 4s": 17, "Al 3p": 7, "the rest": 6}, "states_at_the_fermi_level_per_eV_per_atom_of_its_element": {"Y 4d": 0.5, "Ga 4s": 0.11, "Ga 4p": 0.27, "Al 3p": 0.25}}, "structure": {"cell": {"a": 6.036, "c": 8.398}, "sites": [["Y", "4c", 0, 0.5, 0], ["Ga", "2a", 0, 0, 0], ["Ga", "8f", 0.25, 0.25, 0.25], ["Al", "2b", 0, 0, 0.5]], "relaxed_in": "r²SCAN", "starting_structure": "a calculated one from the Alexandria database"}, "ground_state": {"method": "r²SCAN", "program": "our DFT code", "energy_above_hull_meV_per_atom": 71, "magnetic_order": "none"}, "notes_on_the_results": {"notes": ["Within 1.5 eV of the Fermi level the density of states, per eV and atom and averaged over about 0.1 eV, is highest (0.64) at the lower end of that range. Within 1.5 eV of the Fermi level it is lowest (0.28) at +0.40 eV."]}, "run_times": {"this_property": ["Our DFT code, r²SCAN single point with density of states (8 atoms, 8×8×8 k-mesh, 15×15×15 k-mesh for the density of states): 16 s on 16 vCPUs (AMD EPYC)."]}}